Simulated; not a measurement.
{"title": "Selective deposition: the packing of a layer of imidazole on bare Ru(0001)", "series": [{"series": "Selective deposition: a layer of imidazole on each surface", "what_changes": "the surface"}, {"series": "Selective deposition: a layer of each inhibitor on bare Ru(0001)", "what_changes": "the inhibitor"}], "layer": "a layer of C₃H₃N₂ from imidazole, held by N–Ru and C–Ru bonds", "equation": "imidazole → C₃H₃N₂* + ½ H₂", "notation": "A star marks what is bound to the surface.", "method": {"slab": "The slab was cut from the bulk crystal, with 4 atomic layers. The lowest 2 are held at the bulk's places. Its pattern was then repeated in a wider cell. For this record DFT relaxed all but the 50 held atoms of the slab's 100 (Ru₁₀₀), in a periodic cell of 13.49 by 13.49 Å at 120° (1.57 nm²) that is 25 Å high.", "dft": "Plane-wave PAW DFT, with a cutoff of 510 eV (around which the plane waves fade out), a 2×2 mesh of k-points shifted from Γ by 0.5 and 0.5 of a step, Gaussian smearing of 0.2 eV and a dipole correction. Each gas is one molecule in a box, at the same cutoff. Structures were converged on r²SCAN+rVV10's own forces, nearly always to 0.04 eV/Å, and to 0.1 unless a doubt says otherwise, by our optimiser, in which a learned potential only chooses the next point. Each energy is then a single point with a search for lower electronic states, magnetic ones included. The values in optB88-vdW, rev-vdW-DF2 and RPBE are such single points on r²SCAN+rVV10's structures, and not those methods' own minima or saddles. RPBE has no dispersion term, so can put a state that dispersion binds, as it does a large adsorbed molecule, far too high.", "form": "Its form is the product of a first reaction on the clean face: scission of its N–H bond. Our rule on r²SCAN+rVV10's rates picked it as the likeliest to last, of the forms that were calculated. The hydrogen that it leaves on the face is taken to go as H₂, with no barrier calculated. The fragment may well go on to lose more, which this layer leaves out.", "search": "Molecules were added one at a time, from 789 starts in all, which the potential PET-MAD (PET-MAD-S 1.6, learned from r²SCAN without spin), with D3(BJ) added, relaxed and ranked. The molecules could change their sites, and evenly spaced starts were tried too. The best were also annealed from 450 K with a second learned potential. At each listed coverage DFT took a few steps from the best few of each search, and relaxed the lowest. A lower packing may exist.", "lower_forms": "In r²SCAN+rVV10, the search for a precursor's reactions on this layer found the cell with 7 molecules 0.11 eV lower and the layer with a hole 0.14 eV lower. DFT relaxed each such form, in which molecules or protons have moved. The energies below are the lowest forms', but the structures, their other properties and the run times are the first search's. RPBE wasn't run on all those forms, so some energies lack it."}, "known_errors": ["This method's transition states missed our check against measurements: r²SCAN+rVV10 put 18 of 19, mostly of small molecules on silicon and metals, lower against the gas than experiments do, and was off by 0.38 eV on average (76% of their mean size, or 3.7 decades in a rate at 250 °C), and rev-vdW-DF2 by 0.30 eV (59%). A second check judged r²SCAN+rVV10's mean errors by pass marks that we fixed beforehand. Its measurements are mostly of small molecules, and its desorptions mostly of weakly bound ones, near 200 K. The 55 free-energy barriers to desorption from metals were 22% off, mostly too high, which passes, but is no better than guessing one value for all (rev-vdW-DF2 was 30% off, mostly too low, and misses). Without Au and Ag r²SCAN+rVV10's error is 32%, which would miss. The 31 on bare oxides and graphite were 18% off, which passes (rev-vdW-DF2 was 29% off, and misses). The 20 prefactors of desorption were 1.5 decades off, mostly too high, which only just passes, but is no better than guessing one value for all. The 16 free-energy barriers to a first reaction on metals were 26% off, mostly too low, which misses (rev-vdW-DF2 was 26% off, mostly too low, and misses). The 14 free-energy barriers to a layer's decomposition on metals were 51% off, mostly too high, which misses, and is no better than guessing one value for all (rev-vdW-DF2 was 50% off, and misses). The worst was four times too high, in a perfect layer that left its fragments no free site, and 3 more layers gave no value. The 10 chances that a precursor reacts at a collision were 4.2 decades off, too high in 8, which misses, and is no better than guessing one value for all (rev-vdW-DF2 was 4.0 decades off, too high in 8, and misses). About half of those references are our estimates from the dose that saturates a face, whereas the calculation is for its best site. The 12 chances that H₂ or CH₄ reacts at a collision with a metal were 1.6 decades off, too high in 12, which passes (rev-vdW-DF2 was 1.0 decades off, too high in 10, and passes). The 43 full layers' densities were 27% off, which misses. On metals the outcome was right for 42 of 43 molecules that react on heating, and 18 of 27 that leave whole, which misses. Another 5 of its slowest cases hadn't ended. No rate was checked for a precursor of Mo, Ru or Hf, on a native oxide, or for any precursor on a layer.", "Of 30 random early layers that were searched again, twice as hard and from another seed, 28 (nine on conductors) were compared in r²SCAN+rVV10, as the other two had since been given another form. The full layer's count changed in 10 (36%), by one molecule in seven and by two in three, so its density is rough. At the same coverage the mean energy of adding moved by 0.05 eV on average (4% of its mean size), either way. The first molecule's moved by over 0.1 eV in five, and by 0.69 eV (32%) at most.", "Every molecule takes one form, that of the first on the clean face, and counts only if it lies about as close to the face as that. Later reactions, such as further bonds to the face or cross-links, are left out, as are the barriers to adding each molecule. The cell holds a whole number of molecules, so the density comes in steps of 0.63 per nm². A real layer has disorder and gaps that so small a cell can't show.", "Energies are electronic ones, extrapolated to no smearing, with no zero-point, thermal or entropy terms and no spin–orbit coupling. They hold for this slab and coverage, and the slab's size wasn't varied for this case.", "These are calculated steps on ideal slabs, and no forecast of whether or where a film grows, even where the methods agree. A rule that we built on such steps called 22 of 50 published cases of selective deposition rightly (44%), where always saying “no selectivity” gets 25."], "doubts": ["Some of these results are doubtful; see the notes after them."], "coverages": {"about": "An energy of adding is the equation's, for each molecule that was added since the row before, and is negative where that is favourable. Heights are those of each molecule's top atom above the clean face's four highest heavy atoms. The hidden share and the widest opening (a circle's diameter) are of the molecules' van der Waals spheres, seen from straight above. The spacing is the mean distance to the nearest molecule's foot. Charges are Bader's, for each molecule's largest fragment. All but the energies are r²SCAN+rVV10's.", "in_order": [{"molecules": 0, "per_nm2": 0.0, "dipole_e_Å": 0.04, "work_function_eV": 5.14}, {"molecules": 1, "per_nm2": 0.6, "energy_of_adding_eV": {"r²SCAN+rVV10": -1.72, "rev-vdW-DF2": -1.44, "optB88-vdW": -1.35, "RPBE": -0.11}, "bonds_to_the_face": {"C–Ru": {"for_each_molecule": 4.0, "mean_Å": 2.44}, "N–Ru": {"for_each_molecule": 2.0, "mean_Å": 2.13}}, "heights_Å": [2.6], "spacing_Å": 13.5, "hidden_share": 0.17, "widest_opening_Å": 9.7, "charge_e": -0.6, "dipole_e_Å": 0.28, "work_function_eV": 4.86}, {"molecules": 2, "per_nm2": 1.3, "bonds_to_the_face": {"C–Ru": {"for_each_molecule": 3.0, "mean_Å": 2.39}, "N–Ru": {"for_each_molecule": 2.0, "mean_Å": 2.14}}, "heights_Å": [2.6, 2.6], "spacing_Å": 5.4, "hidden_share": 0.34, "widest_opening_Å": 7.1, "charge_e": -0.61, "dipole_e_Å": 0.48, "work_function_eV": 4.6}, {"molecules": 3, "per_nm2": 1.9, "bonds_to_the_face": {"C–Ru": {"for_each_molecule": 3.7, "mean_Å": 2.42}, "N–Ru": {"for_each_molecule": 2.0, "mean_Å": 2.15}}, "heights_Å": [2.6, 2.6, 2.6], "spacing_Å": 5.4, "hidden_share": 0.51, "widest_opening_Å": 7.0, "charge_e": -0.63, "dipole_e_Å": 0.61, "work_function_eV": 4.44}, {"molecules": 4, "per_nm2": 2.5, "bonds_to_the_face": {"C–Ru": {"for_each_molecule": 3.5, "mean_Å": 2.4}, "N–Ru": {"for_each_molecule": 2.0, "mean_Å": 2.16}}, "heights_Å": [2.6, 2.6, 2.6, 2.6], "spacing_Å": 5.5, "hidden_share": 0.68, "widest_opening_Å": 3.3, "charge_e": -0.66, "dipole_e_Å": 0.73, "work_function_eV": 4.29}, {"molecules": 5, "per_nm2": 3.2, "bonds_to_the_face": {"C–Ru": {"for_each_molecule": 2.6, "mean_Å": 2.4}, "N–Ru": {"for_each_molecule": 1.8, "mean_Å": 2.14}}, "heights_Å": [2.6, 2.6, 2.6, 2.6, 5.1], "spacing_Å": 4.7, "hidden_share": 0.78, "widest_opening_Å": 2.4, "charge_e": -0.61, "dipole_e_Å": 0.27, "work_function_eV": 4.79}, {"molecules": 6, "per_nm2": 3.8, "bonds_to_the_face": {"C–Ru": {"for_each_molecule": 2.8, "mean_Å": 2.38}, "N–Ru": {"for_each_molecule": 1.8, "mean_Å": 2.19}}, "heights_Å": [2.5, 2.6, 2.6, 2.6, 3.9, 4.2], "spacing_Å": 4.5, "hidden_share": 0.88, "widest_opening_Å": 2.5, "charge_e": -0.59, "dipole_e_Å": 0.52, "work_function_eV": 4.5}, {"molecules": 7, "per_nm2": 4.4, "is": "the full layer", "energy_of_adding": "In r²SCAN+rVV10 it's -0.58 eV between the first search's packings, and -0.69 between the lowest forms found. What lowered one of the two cells may lower the other too, so it probably lies between those.", "bonds_to_the_face": {"C–Ru": {"for_each_molecule": 2.4, "mean_Å": 2.39}, "N–Ru": {"for_each_molecule": 1.6, "mean_Å": 2.18}}, "heights_Å": [2.6, 2.6, 2.6, 2.6, 4.2, 4.7, 5.2], "spacing_Å": 4.3, "hidden_share": 0.97, "widest_opening_Å": 0.8, "charge_e": -0.57, "dipole_e_Å": 0.45, "work_function_eV": 4.56}, {"molecules": 8, "per_nm2": 5.1, "is": "one more than the full layer", "energy_of_adding": "In r²SCAN+rVV10 it's +0.95 eV between the first search's packings, and +1.06 between the lowest forms found. What lowered one of the two cells may lower the other too, so it probably lies between those.", "bonds_to_the_face": {"C–Ru": {"for_each_molecule": 2.0, "mean_Å": 2.41}, "N–Ru": {"for_each_molecule": 1.5, "mean_Å": 2.14}}, "heights_Å": [2.6, 2.6, 2.7, 3.9, 4.2, 4.5, 4.8, 5.0], "spacing_Å": 3.9, "hidden_share": 0.99, "widest_opening_Å": 0.5, "charge_e": -0.53, "dipole_e_Å": -0.17, "work_function_eV": 5.28}]}, "full_layer": {"criterion": "By our own criterion the layer is full once further molecules would each gain over 1.5 eV less than the first, on average. That is, roughly and within bounds of our own, how much more weakly a molecule could bind and still be taken up and stay at 200 °C.", "molecules": 7, "per_nm2": 4.4, "count_by_each_method_among_the_listed_coverages": {"r²SCAN+rVV10": 7, "rev-vdW-DF2": 7, "optB88-vdW": 7}}, "values": [{"quantity": "the energy of adding the first molecule", "eV": {"r²SCAN+rVV10": -1.72, "rev-vdW-DF2": -1.44, "optB88-vdW": -1.35, "RPBE": -0.11}, "agreement": "The slab's 3 methods with dispersion agree on the sign, and span 0.37 eV, or 22% of r²SCAN+rVV10's value. RPBE, without dispersion, has the same sign as r²SCAN+rVV10."}, {"quantity": "the mean energy of adding a molecule, up to the full layer", "eV": {"r²SCAN+rVV10": -1.29, "rev-vdW-DF2": -1.03, "optB88-vdW": -1.0}, "agreement": "The slab's 3 methods with dispersion agree on the sign, and span 0.29 eV, or 22% of r²SCAN+rVV10's value."}], "notes": ["On a 3×3 mesh of k-points, r²SCAN+rVV10 moves the first molecule's energy by +0.02 eV (1%).", "On a 3×3 mesh of k-points, r²SCAN+rVV10 moves the full layer's mean energy by +0.01 eV (1%)."], "structure": {"about": "The full layer as r²SCAN+rVV10 relaxed it, in Å, without the hydrogens on carbon. The vacuum lies along +z.", "cell_in_the_plane": [[13.49, 0.0], [-6.74, 11.68]], "molecules": ["C -3.22 9.93 14.50; C -3.85 11.19 14.48; N -2.88 12.19 14.43; C -1.70 11.49 14.38; N -1.82 10.13 14.45", "C 6.37 8.24 14.42; C 4.95 8.24 14.45; N 4.51 9.59 14.46; C 5.67 10.30 14.47; N 6.82 9.57 14.46", "C 7.01 2.83 14.47; C 7.76 4.03 14.47; N 6.86 5.12 14.43; C 5.63 4.53 14.35; N 5.65 3.16 14.41", "C 2.65 3.36 14.45; C 1.41 2.67 14.42; N 0.38 3.57 14.43; C 1.01 4.82 14.45; N 2.37 4.73 14.48", "C 11.06 2.61 14.81; C 10.01 2.49 15.74; N 9.37 1.34 15.60; C 10.00 0.69 14.58; N 11.11 1.41 14.12", "C -1.56 6.95 15.17; C -2.00 6.07 16.15; N -3.24 5.62 15.85; C -3.54 6.21 14.70; N -2.55 7.04 14.23", "C 1.35 10.01 15.53; C 1.73 9.01 16.42; N 1.96 7.85 15.77; C 1.74 8.16 14.49; N 1.34 9.46 14.29"], "atoms_of_the_face_that_they_are_bonded_to": "Ru 12.11 0.82 12.33; Ru 9.43 0.77 12.33; Ru 4.03 0.79 12.30; Ru 10.78 3.09 12.33; Ru 8.07 3.11 12.37; Ru 5.38 3.09 12.30; Ru 2.70 3.09 12.28; Ru 0.00 3.14 12.32; Ru 6.77 5.45 12.30; Ru 1.36 5.42 12.30; Ru 5.43 7.77 12.34; Ru 2.70 7.79 12.29; Ru -2.68 7.75 12.29; Ru 6.79 10.12 12.33; Ru 4.08 10.08 12.33; Ru 1.35 10.11 12.32; Ru -1.36 10.09 12.32; Ru -4.02 10.12 12.34"}, "notes_on_the_results": {"doubts": ["By r²SCAN+rVV10 at 250 °C a lone molecule is about 10^3 times likelier to begin with another reaction (scission of one of its C–H bonds). So this form may be reached only by further steps, which weren't calculated."]}, "run_times": ["search for a layer's packing with the learned potential PET-MAD and D3(BJ), 11 runs (108 to 188 atoms): 411 to 980 s each on 32 vCPUs (AMD EPYC).", "r²SCAN+rVV10 relaxation, with the learned potential PET-MAD choosing the steps, 3 runs (100 to 148 atoms): 84 to 764 s each on 16 vCPUs (AMD EPYC, Intel Xeon).", "r²SCAN+rVV10 single point, with a search for lower electronic states, 13 runs (100 to 180 atoms): 980 to 4,605 s each on 16 vCPUs (AMD EPYC, Intel Xeon).", "anneals by molecular dynamics, and relaxations with a learned potential, and not DFT, 10 runs (108 to 180 atoms): 39 to 221 s each on one shared H100.", "r²SCAN+rVV10 start of a relaxation, with the learned potential PET-MAD choosing the steps, 50 runs (108 to 180 atoms): 152 to 1,701 s each on 16 vCPUs (AMD EPYC, Intel Xeon).", "r²SCAN+rVV10 relaxation of a molecule in the DFT code, with the learned potential PET-MAD choosing the steps, 2 runs (2 to 9 atoms): 13 to 62 s each on 8 vCPUs (AMD EPYC, Intel Xeon).", "r²SCAN+rVV10 single point of a molecule in the DFT code, with a search for lower electronic states, 2 runs (2 to 9 atoms): 14 to 71 s each on 8 vCPUs (AMD EPYC, Intel Xeon).", "search for a layer's weakest molecule with the learned potential PET-MAD and D3(BJ) (156 atoms): 118 s on 16 vCPUs (AMD EPYC).", "rev-vdW-DF2 single point, with a search for lower electronic states, 10 runs (100 to 164 atoms): 384 to 1,635 s each on 16 vCPUs (AMD EPYC, Intel Xeon).", "optB88-vdW single point, with a search for lower electronic states, 10 runs (100 to 164 atoms): 578 to 1,913 s each on 16 vCPUs (AMD EPYC, Intel Xeon).", "RPBE single point, with a search for lower electronic states, 10 runs (100 to 164 atoms): 387 to 1,314 s each on 16 vCPUs (AMD EPYC, Intel Xeon).", "rev-vdW-DF2 single point of a molecule in the DFT code, with a search for lower electronic states, 2 runs (2 to 9 atoms): 14 to 18 s each on 8 vCPUs (AMD EPYC).", "optB88-vdW single point of a molecule in the DFT code, with a search for lower electronic states, 2 runs (2 to 9 atoms): 14 to 19 s each on 8 vCPUs (AMD EPYC).", "RPBE single point of a molecule in the DFT code, with a search for lower electronic states, 2 runs (2 to 9 atoms): 7 to 11 s each on 8 vCPUs (AMD EPYC).", "r²SCAN+rVV10 single point, with a search for lower electronic states, 3 runs (100 to 156 atoms): 806 to 1,266 s each on 32 vCPUs (AMD EPYC, Intel Xeon)."]}